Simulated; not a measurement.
{"title": "On bare β-Ga₂O₃(010), TaCl₅ converts the oxide: one Ga atom leaves with Cl ligands, and the rest of the reagent stays", "sort": "conversion", "process": "A model of a step in thermal atomic layer etching. Materials and reagents are varied systematically, so this pair needn't be a known or workable etch.", "surface": "bare β-Ga₂O₃(010). The reacting atom is one of the top Ga atoms, chosen for its low coordination. It starts with 3 O as neighbours.", "notation": "Each energy is that of its equation's right side less the left, so it's negative where energy is released. What isn't in square brackets is a gas.", "series": [{"series": "On oxides, TaCl₅ converts the oxide: a metal atom leaves with Cl ligands, and the rest of the reagent stays", "what_changes": "the surface", "here": "bare β-Ga₂O₃(010)"}, {"series": "On bare β-Ga₂O₃(010), a reagent converts the oxide: one Ga atom leaves with Cl ligands, and the rest of the reagent stays", "what_changes": "the reagent", "here": "TaCl₅"}], "method": {"slab": "The slab was cut from the bulk crystal, with 6 planes, of which the lowest 2 are held. Its back is bare and relaxed. For this record DFT relaxed all but the 40 held atoms of the slab's 120 (Ga₄₈O₇₂), in a periodic cell of 11.59 by 12.21 Å at 104° (1.37 nm²) that is 27.5 Å high.", "dft": "Plane-wave PAW DFT in our DFT code, with a cutoff of 570 eV (around which the plane waves fade out), the Γ point alone, Gaussian smearing of 0.02 eV and a dipole correction. Each gas is one molecule in a box, at the same cutoff. Structures were converged on r²SCAN+rVV10's own forces, to 0.03 eV/Å unless a doubt says otherwise, by our optimiser, in which a learned potential only chooses the next point. Each energy is then a single point with a search for lower electronic states, magnetic ones included. The values in HSE06-D3(BJ), rev-vdW-DF2, RPBE and ωB97M-V are such single points on r²SCAN+rVV10's structures, and not those methods' own minima or saddles. RPBE has no dispersion term, so can put a state that dispersion binds, as it does a large adsorbed molecule, far too high.", "search": "Each changed surface was searched with the potential PET-MAD-S 1.6, learned from r²SCAN without spin, with D3(BJ) added, in 480 relaxations from random starts, short hot dynamics, ligands placed anew and hops of anions. Only forms in which every ligand is whole and bonded to some metal atom or the new centre, and no other metal atom has moved by over 1.6 Å, were counted. Those counts include a deeper search, from new starts and with more moves of anions, for the surface with 1 Ta in place of its Ga atom, and 2 Cl adsorbed. Molecules' shapes and spins were searched with the learned potential OrbMol-v2. DFT relaxed the lowest one or few of each, and its own lowest is given. A lower form may exist."}, "known_errors": ["This sort of step hasn't been checked against measurements on surfaces.", "A search with twice the effort and another seed led DFT to a form of one of the changed surfaces over 0.1 eV lower in 11 of 46 repeated cases (by up to 1.33 eV). Those repeats were made without any deeper search. On halides, slabs with 1.5 to 2.1 times the atoms changed 12 cases' energies by 0.076 eV on average (2.1% of their mean size), and by at most 0.22. VASP, on the same structures and where it found the same total moments, changed 26 cases' energies by 0.035 eV on average (1.3% of their mean size), and by at most 0.18. A finer k-mesh changed 24 cases' energies by 0.007 eV on average (0.2% of their mean size), and by at most 0.08.", "With two or more ligands on the atom, one search alone can miss a far lower form. ", "Molecules and crystals passed our check of the changes between like cases, against measured or tabulated enthalpies, which include the vibrations that these energies lack. r²SCAN+rVV10's mean errors, with their shares of the enthalpies' mean size, were 0.17 eV (5%) for 19 sublimations of halides, 0.10 eV (9%) for 13 gaseous dimers and adducts, 0.31 eV (33%) for 9 gas reactions that each exchange two to four F for Cl (half of it from InF₃ alone) and 0.33 eV (35%) for 4 reactions that form gaseous acetylacetonates. In the first two groups its values mostly lie above the enthalpies. On r²SCAN+rVV10's structures the four shares were 4, 8, 50 and 52% in HSE06-D3(BJ); 11, 10, 39 and 46% in rev-vdW-DF2; 43, 42, 41 and 53% in RPBE; 4, 5, 35 and 24% in ωB97M-V.", "Energies are electronic ones, extrapolated to no smearing, with no zero-point, thermal or entropy terms and no spin–orbit coupling. They hold for this slab and coverage, and the slab's size wasn't varied for this case.", "These are differences between minima. No barrier was calculated, nor any decomposition of the ligands, and each gas is the one written molecule, though some would condense or form larger ones.", "A conversion counts from the free reagent and the bare surface, so it includes the binding of all that stays. The merely adsorbed reagent may lie far lower, so a negative value doesn't show that the oxide is etched."], "values": [{"quantity": "energy of the conversion", "definition": "[the starting surface] + TaCl₅ → [the surface with 1 Ta in place of its Ga atom, and 2 Cl adsorbed] + GaCl₃", "eV": {"r²SCAN+rVV10": -4.32, "HSE06-D3(BJ)": -4.69, "rev-vdW-DF2": -4.03, "RPBE": -3.98, "ωB97M-V": -4.63}, "agreement": "The 4 methods with dispersion agree on the sign, and span 0.66 eV, or 15% of r²SCAN+rVV10's value. RPBE, without dispersion, has the same sign as r²SCAN+rVV10."}], "notes": ["In the converted surface, 1 of the surface's own O has changed site. That state's energy includes this, on which the methods can differ much."], "states": {"about": "All of these are r²SCAN+rVV10's, unless a key names another method. An atom's number is its place in the cell, and a bonded neighbour is any atom within about 1.3 times the sum of the covalent radii. A slab's gap and edges are those of the whole thin slab at its k-points, surface states and underside included, so they aren't the material's own. Where a molecule has no bound empty level, its LUMO is a state of its box. The dipole is the whole cell's, and is positive where its positive end is on top. Numbers differ from state to state. Positions are those of the reacting atom, its ligands and their bonded neighbours, or of the atoms around a vacancy, with the vacuum along +z.", "each": [{"state": "the starting surface", "formula": "Ga₄₈O₇₂", "bonded_neighbours_Å": {"Ga104": "O111 1.73, O116 1.79, O98 1.83"}, "bonds_that_tie_it_to_the_surface_Å": {"Ga104": [1.73, 1.79, 1.83]}, "bader_charges_e": {"Ga104": 1.85}, "gap_eV": {"r²SCAN+rVV10": 1.92, "HSE06-D3(BJ)": 3.11}, "band_edges_from_the_vacuum_eV": {"r²SCAN+rVV10": {"highest_filled": -6.41, "lowest_empty": -4.48}, "HSE06-D3(BJ)": {"highest_filled": -7.19, "lowest_empty": -4.08}}, "dipole_e_Å": 0.0, "positions_Å": "O98 4.44 11.78 12.22; Ga104 4.29 10.41 13.43; O111 2.68 9.92 13.80; O116 5.84 9.57 13.76"}, {"state": "TaCl₅", "formula": "TaCl₅", "bonded_neighbours_Å": {"Ta1": "Cl5 2.27, Cl4 2.27, Cl6 2.27, Cl2 2.32, Cl3 2.32"}, "bader_charges_e": {"Ta1": 2.56, "Cl6": -0.5}}, {"state": "the surface with 1 Ta in place of its Ga atom, and 2 Cl adsorbed", "formula": "Ga₄₇TaO₇₂Cl₂", "other_starts_relaxed_by_dft_lie_higher_by_eV": [0.28, 0.34, 0.39], "bonded_neighbours_Å": {"Ta120": "O110 1.82, O115 1.87, O109 1.88, O98 1.90"}, "bonds_that_tie_it_to_the_surface_Å": {"Ta120": [1.82, 1.87, 1.88, 1.9]}, "ligands'_bonds_to_metal_atoms_Å": ["Cl: Cl121–Ga101 2.31, Cl121–Ga103 2.31", "Cl: Cl122–Ga107 2.12"], "bader_charges_e": {"Ta120": 2.86, "Cl121": -0.56, "Cl122": -0.58, "sum over the ligands": -1.14}, "gap_eV": {"r²SCAN+rVV10": 1.89, "HSE06-D3(BJ)": 3.06}, "band_edges_from_the_vacuum_eV": {"r²SCAN+rVV10": {"highest_filled": -6.59, "lowest_empty": -4.7}, "HSE06-D3(BJ)": {"highest_filled": -7.4, "lowest_empty": -4.33}}, "dipole_e_Å": -0.25, "positions_Å": "O98 4.28 11.95 12.18; Ga101 0.94 12.79 13.90; Ga103 -1.41 10.62 13.74; Ga107 5.71 7.47 13.60; O109 2.67 12.85 14.55; O110 2.98 9.99 13.69; O115 5.62 11.65 14.68; Ta120 3.89 11.54 13.99; Cl121 -0.40 11.75 15.48; Cl122 5.57 8.66 15.34"}, {"state": "GaCl₃", "formula": "GaCl₃", "bonded_neighbours_Å": {"Ga1": "Cl4 2.10, Cl3 2.10, Cl2 2.10"}, "bader_charges_e": {"Ga1": 1.61, "Cl2": -0.54, "Cl3": -0.54, "Cl4": -0.54}, "homo_lumo_gap_eV": {"r²SCAN+rVV10": 5.66, "HSE06-D3(BJ)": 6.61}, "positions_Å": "Ga1 7.93 8.04 7.93; Cl2 7.78 6.52 9.37; Cl3 6.42 9.49 7.78; Cl4 9.58 8.11 6.63"}]}, "run_times": ["r²SCAN+rVV10 relaxation in our DFT code, with the learned potential PET-MAD choosing the steps, 5 runs (120 to 122 atoms): 58 to 181 s each on 16 vCPUs (AMD EPYC, Intel Xeon).", "r²SCAN+rVV10 single point in our DFT code, with a search for lower electronic states, 5 runs (120 to 122 atoms): 66 to 237 s each on 16 vCPUs (AMD EPYC, AMD EPYC 9755, Intel Xeon).", "search for low forms with the learned potential PET-MAD and D3(BJ), 4 runs (122 atoms): 1,416 to 3,178 s each on 16 vCPUs (AMD EPYC).", "search for low forms with the learned potential PET-MAD and D3(BJ) (120 atoms): 2,287 s on 32 vCPUs (AMD EPYC).", "rev-vdW-DF2 single point in our DFT code, with a search for lower electronic states, 2 runs (120 to 122 atoms): 42 to 63 s each on 16 vCPUs (AMD EPYC).", "RPBE single point in our DFT code, with a search for lower electronic states, 2 runs (120 to 122 atoms): 30 to 44 s each on 16 vCPUs (AMD EPYC).", "HSE06-D3(BJ) single point in our DFT code, with a search for lower electronic states (120 atoms): 12 s on one H200.", "ωB97M-V single point in our DFT code, with a search for lower electronic states (120 atoms): 27 s on one H200.", "search for a molecule's low forms with the learned potential OrbMol-v2, 2 runs (4 to 6 atoms): 12 to 20 s each on 8 vCPUs (AMD EPYC, Intel Xeon).", "r²SCAN+rVV10 relaxation of a molecule in our DFT code, with the learned potential OrbMol-v2 choosing the steps, 2 runs (4 to 6 atoms): 19 to 29 s each on 16 vCPUs (AMD EPYC).", "r²SCAN+rVV10 single point of a molecule in our DFT code, with a search for lower electronic states, 2 runs (4 to 6 atoms): 33 to 105 s each on 8 vCPUs (AMD EPYC).", "rev-vdW-DF2 single point of a molecule in our DFT code, with a search for lower electronic states, 2 runs (4 to 6 atoms): 19 to 66 s each on 8 vCPUs (AMD EPYC).", "RPBE single point of a molecule in our DFT code, with a search for lower electronic states, 2 runs (4 to 6 atoms): 12 to 36 s each on 8 vCPUs (AMD EPYC).", "HSE06-D3(BJ) single point of a molecule in our DFT code, with a search for lower electronic states (6 atoms): 8 s on one H200.", "ωB97M-V single point of a molecule in our DFT code, with a search for lower electronic states (6 atoms): 14 s on one H200.", "HSE06-D3(BJ) single point in our DFT code, with a search for lower electronic states (122 atoms): 251 s on 16 vCPUs (AMD EPYC).", "ωB97M-V single point in our DFT code, with a search for lower electronic states (122 atoms): 2,045 s on 16 vCPUs (AMD EPYC 9755).", "HSE06-D3(BJ) single point of a molecule in our DFT code, with a search for lower electronic states (4 atoms): 27 s on 8 vCPUs (AMD EPYC).", "ωB97M-V single point of a molecule in our DFT code, with a search for lower electronic states (4 atoms): 56 s on 8 vCPUs (AMD EPYC)."]}